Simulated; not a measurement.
{"formula": "SmF3", "space_group": "Pnma", "property": "Seebeck coefficient against doping and temperature", "of": {"carriers": "holes"}, "method": {"name": "Boltzmann equation at a constant relaxation time, on r²SCAN's bands with spin–orbit coupling", "program": "VASP 6.6.1 and BoltzTraP2 26.3.1", "known_error": "In our only tests with gaps over 1 eV in r²SCAN, on three oxides and TiCoSb, whose gaps reach 2.2 eV, it fell short of all 14 measured coefficients, typically by a third."}, "notes": ["The bands are VASP's, with its own PAW files, since our DFT code can't give spin–orbit coupling with the PAW files that we made to hold 4f in the core. So their gap without the coupling can differ from the ground state's.", "BoltzTraP2 interpolated the bands from 113 k-points that symmetry leaves distinct, and misses further points near the edges by about 2 meV.", "Each mass is that of one parabolic band with as many holes and the same conductivity or Seebeck coefficient.", "The values without an axis are for grains of all orientations side by side.", "While one sign of carrier conducts, the coefficient depends on how the relaxation time changes with energy, and not on its length. The second set of values has scattering in proportion to the density of states, which in doped crystals missed measurements by more, nearly always falling short, and sometimes had the wrong sign.", "Doping only moves the Fermi level in the static crystal's bands, which is crude at 10²¹ per cm³. Phonon drag and polarons are left out, and whether the crystal can be so doped or so heated isn't calculated.", "The remaining notes are on the crystal's structure and ground state.", "Sm is calculated as trivalent, with its 4f electrons held in the core, so their moment and levels are left out. Its PAW file is pslibrary's, regenerated with an added f projector that was set by agreement with VASP.", "Sm's empty 4f level may really lie below the conduction band, and narrow the gap.", "The gap in r²SCAN is usually too narrow, unless a real 4f level lies inside it."], "caution": "Some of these results are doubtful; see the notes after them.", "values": {"net_doping_per_cm3": [1e+18, 1e+19, 1e+20, 1e+21], "seebeck_coefficient_microvolt_per_K": {"300 K": [838, 639, 441, 244], "600 K": [896, 698, 499, 301], "900 K": [932, 734, 536, 338]}, "seebeck_coefficient_with_scattering_by_density_of_states_microvolt_per_K": {"300 K": [806, 608, 410, 216], "600 K": [891, 693, 494, 298], "900 K": [938, 740, 542, 344]}, "seebeck_coefficient_by_axis_microvolt_per_K": {"a": {"300 K": [846, 648, 450, 253], "600 K": [909, 711, 513, 315], "900 K": [948, 750, 552, 354]}, "b": {"300 K": [855, 657, 458, 259], "600 K": [889, 690, 492, 292], "900 K": [913, 714, 516, 317]}, "c": {"300 K": [810, 612, 414, 216], "600 K": [899, 701, 503, 307], "900 K": [951, 753, 554, 357]}}, "conductivity_over_relaxation_time_1e18_per_ohm_m_s": {"300 K": [0.0026, 0.026, 0.26, 2.5], "600 K": [0.0017, 0.017, 0.17, 1.6], "900 K": [0.0013, 0.013, 0.13, 1.3]}, "conductivity_over_relaxation_time_by_axis_1e18_per_ohm_m_s": {"a": {"300 K": [0.0013, 0.013, 0.13, 1.2], "600 K": [0.0009, 0.009, 0.089, 0.88], "900 K": [0.00076, 0.0076, 0.076, 0.75]}, "b": {"300 K": [0.0037, 0.037, 0.37, 3.7], "600 K": [0.0026, 0.025, 0.25, 2.5], "900 K": [0.0019, 0.019, 0.19, 1.8]}, "c": {"300 K": [0.0028, 0.028, 0.27, 2.5], "600 K": [0.0016, 0.016, 0.16, 1.5], "900 K": [0.0013, 0.013, 0.13, 1.3]}}, "fermi_level_below_the_valence_band_top_eV": {"300 K": [-0.2, -0.14, -0.08, -0.02], "600 K": [-0.45, -0.33, -0.22, -0.09], "900 K": [-0.72, -0.54, -0.36, -0.18]}, "conductivity_mass_in_electron_masses": {"300 K": [11, 11, 11, 12], "600 K": [17, 17, 17, 17], "900 K": [21, 21, 21, 22]}, "seebeck_mass_in_electron_masses": {"300 K": [14, 14, 14, 14], "600 K": [11, 11, 11, 11], "900 K": [10, 10, 10, 9.9]}, "highest_power_factor_over_relaxation_time_1e10_W_per_m_K2_s": {"300 K": 15, "600 K": 15, "900 K": 15}, "doping_at_that_power_factor_per_cm3": {"300 K": 1e+21, "600 K": 1e+21, "900 K": 1e+21}, "seebeck_coefficient_at_that_power_factor_microvolt_per_K": {"300 K": 244, "600 K": 301, "900 K": 338}, "gap_of_these_bands_eV": 8.71}, "structure": {"cell": {"a": 6.637, "b": 7.023, "c": 4.385}, "sites": [["Sm", "4c", 0.1318, 0.25, 0.0657], ["F", "4c", 0.4811, 0.25, 0.9241], ["F", "8d", 0.1652, 0.5647, 0.8922]], "relaxed_in": "r²SCAN", "starting_structure": "a measured one from the Crystallography Open Database"}, "ground_state": {"method": "r²SCAN", "program": "our DFT code", "energy_above_hull_meV_per_atom": 0, "magnetic_order_without_4f_moments": "none"}, "notes_on_the_results": {"notes": ["The holes are so heavy that they may hop rather than move in bands, which the calculation assumes.", "The bands have a gap of 8.71 eV, against a gap of 8.74 eV without spin–orbit coupling. The 4f electrons of Sm are held in the core. That leaves out their moments, which would scatter the carriers, and their levels, which may lie in the gap and trap them.", "Within 0.3 eV of their top, the valence bands have maxima at Γ (one valley), at the zone-boundary point k = (0, 0, 0.5) (one valley, shared by 2 bands), at a point near k = (0.5, 0, 0.32) (2 valleys, 0.01 eV lower), at Γ (one valley, 0.08 eV lower) and further off at other points. Here k is in the reciprocal axes of the conventional cell. Valleys with a barrier of under 15 meV between them count as one.", "The highest power factor is sought among the dopings of 10¹⁷ to 10²¹ per cm³ that give the coefficient the carriers' own sign, and leave the Fermi level within 0.5 eV of the gap. At 300, 600 and 900 K it is still rising at one of those limits."]}, "run_times": {"this_property": ["VASP, r²SCAN single point, 2 runs (16 atoms): 67 s (24 k-points, light settings) and 4.5 min (90 k-points) on 4 vCPUs (AMD EPYC).", "VASP, r²SCAN single point with band energies (16 atoms, 48 k-points, bands at 121 k-points): 8.3 min on 4 vCPUs (AMD EPYC).", "VASP, r²SCAN+SOC single point with band energies, 3 runs (16 atoms, 48 k-points): from 24 min (bands at 4 k-points) to 28 min (bands at 89 k-points) on 16 vCPUs (AMD EPYC), summing to 77 min.", "BoltzTraP2, band interpolation and Boltzmann transport (16 atoms, 56 bands, 113 irreducible k-points): 13 s on 4 vCPUs (Intel Xeon).", "BoltzTraP2, band interpolation and search for valleys (16 atoms, 56 bands, 113 irreducible k-points): 4 s on 4 vCPUs (Intel Xeon).", "Together these used 22 vCPU-hours."]}}